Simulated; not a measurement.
{"formula": "PtSe", "space_group": "P4_2/mmc", "property": "vacancy", "of": {"defect": "Pt vacancy", "charge": 0}, "method": {"name": "r²SCAN supercell, relaxed in a fixed cell", "program": "dft", "known_error": "In 25 pure metals the vacancy's energy was 0.3 eV from the measured one on average and up to 1.1 eV off, and five vacancies other than O's in compounds with a gap were 0.2 to 1.1 eV too low; no alloy or metallic compound was checked, and of magnetic compounds only two oxides, whose O vacancies were 0.3 and 0.9 eV too high."}, "notes": ["It is in a supercell of 64 atoms that repeats every 12.2 Å.", "In the compound the chemical potential of Pt is at most its element's, and wherever it is lower, the vacancy costs less by as much.", "Only the neutral defect was calculated, though in a crystal with a gap a charged one may cost less.", "The values leave out spin–orbit coupling.", "The remaining notes are on the crystal's structure and ground state.", "The ground state's two gaps alone don't show whether spin–orbit coupling has inverted the bands."], "caution": "The crystal's structure or ground state is in some doubt; see the notes after the results.", "structure": {"cell": {"a": 3.669, "c": 6.432}, "sites": [["Pt", "2c", 0, 0.5, 0], ["Se", "2e", 0, 0, 0.25]], "relaxed_in": "r²SCAN", "starting_structure": "a calculated one, made by putting other elements into a structure from the Materials Project or the Crystallography Open Database and relaxing it with the learned potential PET-OMat"}, "values": {"formation_energy_with_its_atom_put_in_its_element_eV": 1.61, "the_same_with_no_atom_moved_eV": 1.82, "element_as": "fcc Pt (space group Fm-3m)", "change_of_net_moment_muB": 0.0}, "ground_state": {"method": "r²SCAN", "program": "dft", "energy_above_hull_meV_per_atom": 17, "magnetic_order": "none"}, "notes_on_the_results": {"notes": ["Relaxing moves the nearest atoms: 4 Se by 0.05 Å inwards.", "The crystal's gap in r²SCAN is 0.20 eV, and the vacancy leaves 2.0 empty states in it, about 0.1 eV above the valence band (from −0.2 to 0.3 eV in this cell).", "A learned potential (PET-OMat) gave DFT its first guess, and found no other low minimum by pushing the atoms around this vacancy. Six further starting structures for DFT had a new bond or two between the vacancy's anions, or one anion moved into the empty site. Those gave no clearly lower form.", "The remaining notes are on the crystal's structure and ground state.", "In r²SCAN, a gap as narrow as this crystal's is often half the real one, or less."]}, "run_times": {"this_property": ["The learned potential PET-OMat, relaxations of a supercell with a vacancy (63 atoms, 1 defect position): 37 s on 16 vCPUs (AMD EPYC).", "r²SCAN relaxation in a fixed cell, 8 runs (2×2×2 k-mesh): from 28 s (63 atoms, 5 steps) to 2.3 min (63 atoms, 17 steps) on 16 vCPUs (AMD EPYC), summing to 6.7 min.", "r²SCAN single point, 16 runs (63 atoms): from 21 s (2×2×2 k-mesh) to 1.8 min (2×2×2 k-mesh, spin-polarised) on 16 vCPUs, summing to 13 min.", "r²SCAN single point (4 atoms, 432 k-points): 6 s on 4 vCPUs (AMD EPYC).", "Together these used 5.5 vCPU-hours.", "Its runs, timed or not, include those on the perfect crystal, but not any shared ones behind its element's energy."]}}